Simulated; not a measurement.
{"material": "amorphous SiO₂/largely crystalline HfO₂ with an oxide layer of 75% Y and 25% Gd", "family": "dipole layers between amorphous silica and largely crystalline hafnia", "design": {"dopant": "Y", "codopant": "Gd", "share": 25}, "added_cations_1e14_per_cm2": {"Gd": 1.81, "Y": 5.44}, "method": "Learned potentials made this structure. NEP89 quenched the two films, and PET-MAD relaxed them, and then, with every mass set to 25 u, melted the middle of the stack at 5000 K, held it at 3200 K for 4.5 ps, cooled it to 1400 K in 9 ps and then to 100 K, and relaxed it. r²SCAN in VASP at 420 eV (PAW, Γ point, dipole correction) then relaxed it for up to 12 steps, towards 0.12 eV/Å. Atoms tagged 0 stayed where the potentials put them, and those tagged 2 moved as one body. A threshold shift is the vacuum step of a blank, which is the same stack with a layer of HfO₂, less this stack's. The learned potential is poor for open 4f shells, so it melted Y in place of Gd, and only the DFT relaxation tells the two apart. There Gd is trivalent, with its 4f electrons held in the core, so their levels are left out of the gap. Our DFT code has no PAW file of Eu, Gd or Yb with 4f in the core, so VASP calculated these cells. The undoped ones are our DFT code's.", "check_against_measurements": "This method missed its check: for six elements, differences between mean shifts were 0.32 V off, where 0.25 was allowed and predicting no change gives 0.44. That supports a large change's direction, and not its size. The other quantities are unchecked. Measured with Gd alone, in other stacks: about −0.35 V from a cap of unknown dose, though +0.11 V without the gate's silicon overlayer (Caraveo-Frescas et al., Applied Physics Letters, 2012). Measured with Y alone, in other stacks: −0.14 V for 0.1 nm of its oxide, and −0.22 V for 0.7 nm (Zheng et al., IEEE Transactions on Electron Devices, 2022).", "limits": "There is no silicon channel, gate metal or fixed charge, and the layer was put at the interface by hand. The potentials have no explicit long-range electrostatics. PET-MAD's energies favour large dipoles more than r²SCAN's do, so it probably exaggerates differences between layers. The slab's free faces can set its gap. The melt's height is fixed by an assumed volume for each oxide, which the added thickness mostly repeats.", "note": "This is one small glass. Its step scatters from glass to glass by 0.6 to 1.2 V, depending on the layer, so only the mean of many is a prediction. A state's shares are of its weight inside VASP's PAW spheres, and another division would give other shares.", "zero_of_the_shifts": "The blank only adds HfO₂ to HfO₂, which should shift nothing, yet its vacuum step lies 0.26 ± 0.05 V from that of the stack with no layer, for an unknown cause. So the zero of these shifts is unsure by about that much, and those from the blank were mostly more negative than the measured ones.", "threshold_shift_of_all_cells_V": {"mean": -0.417, "standard_error": 0.066, "cells": 128, "mean_from_the_stack_with_no_layer": -0.152}, "r2SCAN": {"vacuum_step_hafnia_less_silica_eV": 0.809, "slab_gap_eV": 3.175, "highest_filled_state_shares": {"O": 0.94, "Si": 0.0, "Hf": 0.06, "Gd": 0.0, "Y": 0.01}, "lowest_empty_state_shares": {"O": 0.47, "Si": 0.41, "Hf": 0.0, "Gd": 0.12, "Y": 0.0}, "threshold_shift_V": -2.428, "largest_force_left_eV_per_angstrom": 0.128, "dopants": {"Gd": {"effective_coordination_number": 5.03, "oxygen_bond_angstrom": 2.293, "share_of_its_oxygens_on_Si": 0.64, "share_of_its_oxygens_on_Hf": 0.27}, "Y": {"effective_coordination_number": 5.23, "oxygen_bond_angstrom": 2.238, "share_of_its_oxygens_on_Si": 0.38, "share_of_its_oxygens_on_Hf": 0.58}}, "Si_O_Si_bridges": 43, "oxygens_on_one_Si": 10, "O_O_bonds": 0}, "structure_from_the_learned_potentials": {"cell_angstrom": [10.5, 10.5, 30.0], "elements": "O O O O O O Si Si O Si Si O Si Si O O O Si O O O O O Si O Si O O O O O O Si O O Si Si Si O Si O O O O Si O O O Si O O Si Si Si O Si O O O Si O Si O O O Si O O O Si O O O Hf O Hf O O Hf O O O O O Hf Hf O O O O O O Hf O Hf O O O O Hf O O O O O O Hf Hf Hf Hf O O Hf O O O Hf Hf O O O Hf O O O Hf Hf Hf O Hf O O O Hf Hf O O Hf O O O O O Hf Gd Y O O O Gd O O Y O Y O O Y Y O O O Y O", "tags": "01001011010111000000111110000110010111011001010100001110001000111111111121122112221212221211211211112221111212112222212221212222212112111211211111111111111111111111", "positions_angstrom": [[6.141, 8.973, 7.782], [4.704, 1.101, 13.783], [9.391, 1.949, 9.542], [10.166, 5.298, 6.736], [1.013, 7.931, 10.434], [6.963, 2.756, 8.895], [8.351, 3.2, 9.615], [9.945, 7.523, 13.626], [1.742, 6.793, 5.964], [4.31, 8.708, 10.968], [8.683, 5.002, 7.342], [8.796, 0.351, 11.681], [8.577, 3.467, 12.648], [3.227, 8.808, 15.474], [5.403, 3.307, 6.937], [3.148, 7.397, 8.141], [1.824, 9.548, 8.466], [3.17, 6.574, 6.736], [3.683, 3.306, 8.915], [4.172, 9.455, 9.532], [5.482, 9.271, 11.998], [10.182, 3.347, 12.554], [8.994, 6.908, 12.419], [3.509, 3.455, 10.598], [4.661, 7.206, 10.611], [0.199, 6.823, 6.487], [8.494, 9.266, 7.058], [4.538, 7.1, 6.008], [6.724, 8.22, 5.487], [2.234, 2.392, 13.382], [3.538, 9.608, 16.904], [7.877, 6.436, 7.121], [0.592, 8.653, 9.052], [1.991, 3.71, 11.181], [10.077, 9.801, 9.536], [9.053, 0.407, 10.034], [1.409, 8.61, 11.871], [5.892, 8.742, 13.59], [7.638, 0.006, 9.297], [7.523, 6.275, 12.526], [6.91, 9.929, 13.957], [3.407, 5.007, 6.988], [8.854, 4.558, 8.916], [1.443, 4.844, 13.73], [5.357, 8.448, 6.426], [7.863, 4.844, 13.313], [4.016, 9.436, 6.768], [4.163, 2.245, 11.546], [8.147, 7.855, 6.276], [7.968, 3.675, 6.657], [6.979, 1.038, 6.949], [7.304, 10.127, 7.77], [3.873, 2.382, 13.266], [5.357, 5.793, 10.386], [6.549, 7.247, 13.405], [4.506, 4.257, 7.904], [0.11, 7.644, 7.889], [5.345, 5.358, 8.817], [4.658, 8.637, 14.606], [3.329, 9.028, 8.216], [9.567, 7.525, 5.508], [6.842, 2.643, 7.285], [7.955, 3.398, 11.151], [9.382, 9.05, 13.747], [2.997, 8.832, 11.869], [9.879, 10.436, 13.006], [4.424, 4.702, 11.088], [2.088, 9.724, 14.862], [6.821, 5.935, 11.1], [1.326, 3.626, 12.73], [0.95, 7.581, 13.019], [0.692, 10.052, 12.117], [10.335, 3.565, 24.511], [3.306, 9.137, 19.133], [8.659, 7.907, 18.492], [10.333, 10.256, 22.986], [5.084, 9.137, 22.698], [6.778, 5.204, 20.86], [5.006, 6.504, 20.377], [5.083, 6.415, 22.499], [5.084, 3.886, 22.689], [6.831, 3.566, 24.508], [10.364, 2.534, 20.571], [8.583, 9.141, 22.693], [5.059, 1.351, 20.398], [6.833, 5.004, 22.979], [10.336, 6.372, 24.451], [10.331, 1.122, 24.462], [6.789, 2.513, 20.712], [1.582, 9.136, 22.694], [10.289, 5.242, 20.739], [6.705, 5.463, 16.249], [1.582, 7.663, 24.083], [3.346, 7.778, 20.603], [3.217, 3.464, 18.298], [8.584, 3.891, 22.697], [1.72, 5.017, 18.974], [8.4, 5.303, 18.86], [5.325, 2.548, 18.566], [6.883, 9.237, 19.022], [5.091, 1.165, 22.502], [8.583, 6.418, 22.496], [3.33, 8.812, 24.513], [6.791, 10.485, 20.825], [6.835, 7.72, 20.415], [1.673, 10.49, 18.808], [6.813, 3.892, 19.265], [1.583, 2.417, 24.087], [8.603, 6.674, 20.369], [5.083, 7.665, 24.086], [3.373, 5.331, 20.93], [5.096, 5.121, 18.811], [10.335, 5.002, 22.98], [3.334, 6.369, 24.455], [1.588, 6.413, 22.497], [10.332, 8.813, 24.51], [3.333, 10.25, 22.985], [10.352, 9.259, 18.994], [6.832, 6.372, 24.454], [6.834, 8.814, 24.511], [8.584, 1.17, 22.502], [1.546, 1.4, 20.321], [1.585, 3.884, 22.693], [10.206, 10.03, 17.012], [3.334, 3.563, 24.51], [3.334, 5.002, 22.98], [8.582, 7.668, 24.081], [5.085, 2.418, 24.084], [3.336, 1.121, 24.454], [8.601, 1.409, 20.388], [1.579, 1.163, 22.504], [4.948, 7.797, 18.611], [1.604, 7.957, 18.733], [6.834, 10.256, 22.986], [10.348, 4.01, 18.996], [10.391, 10.489, 20.755], [10.289, 4.87, 17.039], [8.584, 2.418, 24.088], [5.076, 10.411, 18.945], [1.275, 2.564, 18.439], [6.838, 1.123, 24.462], [3.323, 10.483, 20.825], [8.529, 2.799, 18.83], [1.643, 6.52, 20.33], [6.377, 0.937, 12.452], [4.755, 6.317, 16.95], [3.302, 4.74, 16.713], [2.933, 7.259, 15.846], [3.304, 2.479, 20.201], [8.377, 0.137, 15.85], [3.306, 1.97, 16.908], [8.541, 10.447, 19.007], [8.666, 6.3, 16.889], [9.916, 6.801, 15.049], [1.604, 0.566, 16.563], [4.639, 3.657, 13.879], [9.863, 0.954, 14.21], [6.474, 3.648, 14.984], [5.2, 0.833, 16.908], [10.302, 7.764, 20.486], [6.937, 1.864, 16.068], [6.789, 9.618, 17.002], [1.472, 5.579, 15.734], [7.673, 2.404, 13.45]]}, "structure_after_r2SCAN": {"cell_angstrom": [10.5, 10.5, 30.0], "elements": "O O O O O O Si Si O Si Si O Si Si O O O Si O O O O O Si O Si O O O O O O Si O O Si Si Si O Si O O O O Si O O O Si O O Si Si Si O Si O O O Si O Si O O O Si O O O Si O O O Hf O Hf O O Hf O O O O O Hf Hf O O O O O O Hf O Hf O O O O Hf O O O O O O Hf Hf Hf Hf O O Hf O O O Hf Hf O O O Hf O O O Hf Hf Hf O Hf O O O Hf Hf O O Hf O O O O O Hf Gd Y O O O Gd O O Y O Y O O Y Y O O O Y O", "tags": "01001011010111000000111110000110010111011001010100001110001000111111111121122112221212221211211211112221111212112222212221212222212112111211211111111111111111111111", "positions_angstrom": [[6.141, 8.973, 7.782], [4.521, 0.788, 13.645], [9.391, 1.949, 9.542], [10.166, 5.298, 6.736], [1.072, 7.924, 10.388], [6.963, 2.756, 8.895], [8.35, 3.196, 9.614], [9.914, 7.402, 13.402], [1.742, 6.793, 5.964], [4.291, 8.624, 10.922], [8.683, 5.002, 7.342], [8.785, 0.363, 11.659], [8.559, 3.344, 12.602], [2.989, 8.519, 14.998], [5.403, 3.307, 6.937], [3.148, 7.397, 8.141], [1.824, 9.548, 8.466], [3.17, 6.574, 6.736], [3.683, 3.306, 8.915], [4.172, 9.455, 9.532], [5.557, 9.094, 11.854], [10.137, 3.156, 12.416], [8.997, 6.725, 12.202], [3.478, 3.344, 10.57], [4.493, 7.084, 10.596], [0.199, 6.823, 6.487], [8.494, 9.266, 7.058], [4.538, 7.1, 6.008], [6.724, 8.22, 5.487], [2.105, 2.184, 13.235], [3.168, 9.32, 16.419], [7.877, 6.436, 7.121], [0.592, 8.653, 9.052], [1.956, 3.607, 11.099], [10.077, 9.801, 9.536], [9.061, 0.408, 10.031], [1.43, 8.611, 11.854], [5.878, 8.589, 13.467], [7.638, 0.006, 9.297], [7.529, 6.142, 12.453], [6.833, 9.828, 13.82], [3.407, 5.007, 6.988], [8.854, 4.558, 8.916], [1.337, 4.696, 13.603], [5.357, 8.448, 6.426], [7.853, 4.721, 13.259], [4.016, 9.436, 6.768], [4.061, 2.035, 11.412], [8.147, 7.855, 6.276], [7.968, 3.675, 6.657], [6.979, 1.038, 6.949], [7.304, 10.127, 7.77], [3.728, 2.095, 13.124], [5.281, 5.714, 10.401], [6.629, 7.135, 13.379], [4.506, 4.257, 7.904], [0.11, 7.644, 7.889], [5.345, 5.358, 8.817], [4.521, 8.39, 14.292], [3.329, 9.028, 8.216], [9.567, 7.525, 5.508], [6.842, 2.643, 7.285], [7.89, 3.363, 11.124], [9.302, 8.912, 13.454], [3.011, 8.86, 11.828], [9.872, 10.349, 12.932], [4.431, 4.552, 11.086], [1.931, 9.45, 14.269], [6.748, 5.87, 11.064], [1.26, 3.477, 12.625], [0.922, 7.457, 12.844], [0.658, 10.036, 11.982], [9.975, 3.147, 23.844], [2.954, 8.812, 18.549], [8.298, 7.599, 17.995], [9.973, 9.838, 22.318], [4.724, 8.72, 22.031], [6.439, 4.815, 20.243], [4.655, 6.156, 19.764], [4.723, 5.998, 21.832], [4.724, 3.468, 22.022], [6.472, 3.148, 23.841], [9.981, 2.137, 19.929], [8.223, 8.723, 22.025], [4.678, 1.026, 19.775], [6.474, 4.586, 22.312], [9.976, 5.954, 23.783], [9.971, 0.704, 23.795], [6.434, 2.119, 20.053], [1.223, 8.718, 22.026], [9.971, 4.832, 20.091], [6.437, 5.277, 15.805], [1.223, 7.246, 23.415], [2.977, 7.39, 19.966], [2.866, 3.104, 17.709], [8.224, 3.473, 22.029], [1.302, 4.749, 18.162], [8.053, 4.958, 18.283], [4.892, 2.272, 17.997], [6.487, 8.86, 18.465], [4.731, 0.747, 21.834], [8.224, 6.0, 21.829], [2.971, 8.394, 23.846], [6.49, 10.095, 20.17], [6.479, 7.33, 19.828], [1.32, 10.143, 18.237], [6.459, 3.552, 18.662], [1.224, 1.999, 23.42], [8.254, 6.302, 19.777], [4.723, 7.247, 23.418], [3.0, 4.918, 20.223], [4.858, 4.852, 18.209], [9.976, 4.584, 22.312], [2.974, 5.951, 23.787], [1.228, 5.995, 21.829], [9.972, 8.395, 23.842], [2.974, 9.832, 22.317], [10.06, 8.855, 18.428], [6.473, 5.954, 23.786], [6.474, 8.396, 23.844], [8.225, 0.752, 21.834], [1.17, 1.035, 19.713], [1.226, 3.466, 22.025], [10.016, 9.475, 16.484], [2.975, 3.145, 23.842], [2.975, 4.584, 22.312], [8.223, 7.25, 23.414], [4.725, 2.0, 23.416], [2.976, 0.703, 23.787], [8.228, 1.026, 19.739], [1.22, 0.746, 21.837], [4.636, 7.523, 18.06], [1.262, 7.589, 18.108], [6.474, 9.838, 22.319], [9.95, 3.62, 18.375], [9.977, 10.099, 20.111], [9.792, 4.413, 16.43], [8.224, 2.0, 23.421], [4.726, 10.106, 18.345], [0.914, 2.225, 17.832], [6.478, 0.705, 23.794], [2.98, 10.109, 20.199], [8.174, 2.451, 18.202], [1.298, 6.13, 19.684], [6.313, 0.829, 12.325], [4.495, 6.062, 16.388], [3.111, 4.423, 16.211], [2.686, 6.982, 15.345], [2.908, 2.096, 19.596], [8.114, -0.083, 15.826], [2.937, 1.654, 16.304], [8.162, 10.174, 18.225], [8.356, 6.05, 16.377], [9.813, 6.668, 14.805], [1.201, 0.292, 15.926], [4.581, 3.351, 13.642], [9.975, 0.759, 14.23], [6.354, 3.407, 14.792], [4.802, 0.512, 16.294], [9.993, 7.343, 19.879], [6.615, 1.612, 15.83], [6.399, 9.198, 16.448], [1.184, 5.343, 15.652], [7.692, 2.233, 13.372]]}, "run_times": ["melt and quench of 2 cells with the learned potential PET-MAD, 64 runs (164 atoms): 2,762 to 4,802 s each on 4 vCPUs (AMD EPYC, Intel Xeon).", "r²SCAN relaxation in VASP, 128 runs (164 atoms): 996 to 7,577 s each on 16 vCPUs (AMD EPYC, Intel Xeon).", "HSE06 single point in VASP, 4 runs (164 atoms): 1,537 to 2,194 s each on 16 vCPUs (AMD EPYC, Intel Xeon)."]}